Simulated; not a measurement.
{"formula": "In7GeIrO8", "space_group": "F-43m", "property": "point defect", "of": {"defect": "N on O's site", "site": ["O", "16e", 0.8796, 0.8796, 0.8796]}, "method": {"name": "DD-RSH-CAM supercell at one k-point, with the atoms held where r²SCAN left them after a search in PBEsol, and corrected for its size", "program": "VASP 6.6.1, with our DFT code for the band gap and the permittivities, and pydefect 0.10.1 for the correction", "known_error": "Four deep acceptors' levels were 0.4 to 1.2 eV deeper than measured."}, "notes": ["The remaining notes are on the crystal's structure and ground state.", "The gap of an oxide of Zn, Cd, In or tetravalent Sn in r²SCAN is often half the real one."], "caution": "Some of these results are doubtful; see the notes after them.", "structure": {"cell": {"a": 10.162}, "sites": [["In", "4a", 0, 0, 0], ["In", "24g", 0.5007, 0.25, 0.25], ["Ge", "4b", 0.5, 0.5, 0.5], ["Ir", "4c", 0.25, 0.25, 0.25], ["O", "16e", 0.6011, 0.6011, 0.6011], ["O", "16e", 0.8796, 0.8796, 0.8796]], "relaxed_in": "r²SCAN", "starting_structure": "a calculated one from the Materials Project"}, "values": {"stable_charges": null, "transition_levels": null}, "ground_state": {"method": "r²SCAN", "program": "our DFT code", "energy_above_hull_meV_per_atom": 0, "magnetic_order": "none"}, "notes_on_the_results": {"notes": ["Charges from +3 to −1 were calculated, in a supercell of 68 atoms whose images lie 10.2 Å apart. There, at one mean-value k-point, away from Γ, VASP relaxed 16 defect structures with PBEsol, and then, with r²SCAN, the best at each charge that the defect held. A relaxation stops, often at its first step in the second functional, once it is predicted to gain under 4 meV more in the first or 8 meV in the second, and that gain is counted. One that runs out of steps may have up to 50 meV left. The size correction (after Kumagai and Oba) uses a static permittivity of 16.5. Of two sites it is on the one that is lowest at a charge of −1, by 0.07 eV in PBEsol. Its other charges were started only there, and on another site its levels may differ.", "VASP then ran DD-RSH-CAM on four of the defect's structures and on the perfect cell, with the atoms held. Those are the states that were stable in r²SCAN or might become so, and the hybrid hasn't tested any other charge. The valence-band top is the perfect cell's highest level, moved by r²SCAN's step from its k-point to the true top, and the gap of 1.6 eV is DD-RSH-CAM's by our DFT code. These values leave out spin–orbit coupling, which narrows the ground state's gap by 0.10 eV. DD-RSH-CAM's share of exact exchange falls from 100% at short range to 15% at long range, which is the inverse of the crystal's electronic permittivity, and is half way between at 0.4 Å. Where a band edge is made of d levels whose shell isn't full, DD-RSH-CAM's gap can be far too wide: by 1 to 3 eV in the monoxides from MnO to NiO (Liu et al., 2020, J. Phys.: Condens. Matter 32, 015502). In our tests it is 0.7 eV too wide in TiO₂, whose shell is empty, and in LiCoO₂, whose cobalt has no moment, it is 6.5 eV where HSE06 gives 4.2.", "Its levels in DD-RSH-CAM aren't settled, since at a charge of +3, +2 and +1 a carrier has a wide orbital, which in so small a cell gains up to 0.3 eV too much by exchange with itself.", "Counting from the valence-band top, the study from r²SCAN's energies, in HSE06's gap of 1.4 eV, has (+1/−1) unsettled at 0.43 eV. Not all of that study's levels are settled.", "These further numbers aren't settled. By DD-RSH-CAM's own states, at +3, +2, +1 and −1, (+3/+2) lies 0.23 eV above the valence-band top, (+2/+1) lies 0.27 eV above the valence-band top and (+1/−1) lies 0.65 eV above the valence-band top. The energy of a hole in a wide orbital depends on the cell. At its one k-point, the perfect crystal's highest filled level lies 0.03 eV below the valence-band top, and the hole gains up to 0.26 eV by exchange with itself."]}, "run_times": {"this_property": ["Our DFT code, r²SCAN DFPT permittivity and Born charges with their ground state (17 atoms, 5×5×5 k-mesh, further k-points of its own for the field's response): 1.9 min on 16 vCPUs (AMD EPYC).", "Our DFT code, RPA@r²SCAN dielectric matrix at one q-point with its ground state (17 atoms, 4 k-points, 1,094 empty bands, 150 eV screening cutoff): 26 s on 16 vCPUs (AMD EPYC).", "Our DFT code, DD-RSH-CAM single point (17 atoms, 4×4×4 k-mesh): 53 s on 16 vCPUs (AMD EPYC).", "Our DFT code, HSE06 single point (17 atoms, 4×4×4 k-mesh): 34 s on 16 vCPUs (AMD EPYC).", "Our DFT code, r²SCAN single point with band energies (17 atoms, 4×4×4 k-mesh, bands at 4 k-points): 11 s on 4 vCPUs (AMD EPYC).", "Our DFT code, r²SCAN DFPT Γ-point phonons, permittivity and Born charges with their ground state (17 atoms, 5×5×5 k-mesh, further k-points of its own for the field's response): 2.2 min on 16 vCPUs (AMD EPYC).", "pydefect, finite-size charge corrections, 34 runs: 2 to 4 s each on 4 vCPUs, summing to 85 s.", "Its runs, timed or not, include those on the perfect crystal, and the semilocal search for the defect's structures."]}}